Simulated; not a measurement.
{"formula": "BaPd6Al12", "space_group": "R-3m", "property": "relaxed structure and formation energy", "method": {"name": "r²SCAN", "program": "dft", "known_error": "On alloys and other crystals with few anions or none in our tests, it missed measured formation enthalpies by 0.05 eV per atom and volumes by 1.5% on average. Its competing phases and elements may have used any of our builds. Put on one zero, their energies agreed within 0.13 meV per atom in nine of ten, but about one magnetic run in fifty ended in another state."}, "notes": ["A learned potential took the relaxation's first steps, and DFT finished it. No distortion of lower symmetry was looked for, except any that an order of spins or orbitals brings, so the crystal may be unstable against one.", "The hull is built from a list of measured and predicted phases of these elements, in the same method. Most of those were relaxed by a learned potential and then loosely by DFT, which in a few left the potential's cell as it was.", "In our tests the cohesive energies of 22 transition metals missed by 0.4 eV per atom on average, and a compound carries its elements' errors in proportion.", "The states at the Fermi level are averaged over about 0.1 eV.", "A label such as Al1 counts that element's sites, in the structure's order.", "The formation energy is relative to bcc Ba, fcc Pd (ferromagnetic in r²SCAN, unlike the real metal; the moments lower that metal by about 10 meV per Pd atom) and fcc Al.", "Our list of phases has no other structure of this formula, so none was compared."], "structure": {"cell": {"a": 11.424, "c": 8.787}, "sites": [["Ba", "3a", 0, 0, 0], ["Pd", "18h", 0.1414, 0.8586, 0.5853], ["Al", "18g", 0.382, 0, 0.5], ["Al", "18h", 0.0881, 0.9119, 0.3266]], "relaxed_in": "r²SCAN", "before_relaxation": {"source": "a calculated one from the Alexandria database", "space_group": "R-3m", "cell": {"a": 11.47, "c": 8.876}, "sites": [["Ba", "3a", 0, 0, 0], ["Pd", "18h", 0.1423, 0.8577, 0.5825], ["Al", "18g", 0.3837, 0, 0.5], ["Al", "18h", 0.0864, 0.9136, 0.3258]]}}, "values": {"formation_energy_eV_per_atom": -0.64, "energy_above_hull_meV_per_atom": 59, "cohesive_energy_eV_per_atom": 4.31, "band_gap_eV": 0.0, "states_at_fermi_level_per_eV_per_atom": 0.25, "unenhanced_sommerfeld_coefficient_mJ_per_K2_per_mol_of_atoms": 0.58, "density_g_per_cm3": 5.52, "volume_Å3_per_atom": 17.42, "magnetic_order": "none", "dimensions_of_bonding": 3, "is_polar": false, "nearest_neighbours_Å": {"Pd–Al": 2.51, "Ba–Al": 3.36}, "neighbours": {"Ba": "18 Al (6 at 3.36 and 12 at 3.85 Å) and 6 Pd at 3.87 Å", "Pd": "8 Al (7 at 2.51 to 2.61 and 1 at 2.98 Å), 2 Pd at 3.17 Å and 1 Ba at 3.87 Å", "Al1": "4 Pd (2 at 2.51 and 2 at 2.61 Å), 7 Al at 2.70 to 3.35 Å and 2 Ba at 3.85 Å", "Al2": "4 Pd (1 at 2.51, 2 at 2.57 and 1 at 2.98 Å), 7 Al at 2.81 to 3.35 Å and 1 Ba at 3.36 Å"}, "lowest_mixture_of_other_formulas": [{"formula": "Pd2Al3", "space_group": "P-3m1", "share_of_atoms": 0.658, "formation_energy_eV_per_atom": -0.804, "structure_is_from": "the Materials Project"}, {"formula": "BaPd2Al5", "space_group": "Immm", "share_of_atoms": 0.21, "formation_energy_eV_per_atom": -0.636, "structure_is_from": "OQMD"}, {"formula": "BaAl4", "space_group": "I4/mmm", "share_of_atoms": 0.132, "formation_energy_eV_per_atom": -0.28, "structure_is_from": "the Materials Project"}], "energy_above_that_mixture_meV_per_atom": 59}, "notes_on_the_results": {"notes": ["No lower state came from starting with parallel spins."]}, "run_times": {"relaxation_and_ground_state": ["The learned potential PET-MAD, first guess at the structure, which DFT may not use (19 atoms): 16 s on 4 vCPUs (AMD EPYC).", "r²SCAN single point, 2 runs (19 atoms): 11 s (100 k-points, light settings) and 19 s (28 k-points, spin-polarised) on 4 vCPUs (AMD EPYC).", "r²SCAN single point, 3 runs (19 atoms): from 8 s (100 k-points, spin-polarised, light settings) to 10 s (7×7×7 k-mesh) on 16 vCPUs (AMD EPYC), summing to 27 s.", "r²SCAN relaxation (19 atoms, 5×5×5 k-mesh, 6 steps): 12 s on 16 vCPUs (AMD EPYC).", "r²SCAN single point with band energies (19 atoms, 175 k-points, bands at 103 k-points): 17 s on 16 vCPUs (AMD EPYC).", "Together these used 18 vCPU-minutes."]}}